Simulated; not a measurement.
{"formula": "Ga11O15N", "space_group": "P1", "property": "orbital make-up of the electronic states", "method": {"name": "r²SCAN, with Löwdin's projections of the states", "program": "our DFT code", "known_error": "In our tests on 61 crystals, our DFT code and VASP agreed within 0.05 eV on a centre and 1 point on a share nine times in ten, but another choice of orbitals often changes a share by 10 to 60% of itself, and typically moves a centre by 0.1 eV, or by 0.3 for an early metal's d and 0.7 for a metal's p."}, "notes": ["Our DFT code projects the states on free atoms' orbitals, made orthogonal by Löwdin's method, and our own script averages over energy, so counts and shares are approximate.", "A shell's centre is the mean energy of the middle 80% of its filled states, over all its element's atoms, and its marks are the means around their 10% and 90% points. Its count includes its share of the bonds, so a formally empty shell has one too.", "What a shell has below the lowest energy that is counted, as in the 2s bands of N, O and F, is left out, so its count can be short.", "Energies are from the valence-band top, and states are counted down to −12 eV, or −17 for Ga 4s. A shell may have gaps between its marks, so its centre is a mean and needn't be a level. Weight in a distant band can pull a mark far out, and the centre too.", "The shares of the highest filled and the lowest empty state are means over any states that are degenerate with them. Those within 0.3 eV can differ, since a flatter band nearby can outweigh that state.", "The rest of the states lies in shells that aren't named, such as most elements' outer s, or in no orbital, as between the atoms.", "The remaining notes are on the crystal's structure and ground state.", "The gap in r²SCAN is typically 20 to 30% too narrow, by our tests."], "structure": {"cell": {"a": 5.799, "b": 5.888, "c": 8.178, "alpha": 89.82, "beta": 88.3, "gamma": 89.79}, "sites": [["Ga", "1a", 0, 0, 0], ["Ga", "1a", 0.0031, 0.5124, 0.0097], ["Ga", "1a", 0.2235, 0.2604, 0.265], ["Ga", "1a", 0.4579, 0.5108, 0.529], ["Ga", "1a", 0.4584, 0.9978, 0.528], ["Ga", "1a", 0.4789, 0.7591, 0.1445], ["Ga", "1a", 0.5001, 0.2485, 0.8815], ["Ga", "1a", 0.7308, 0.7517, 0.7646], ["Ga", "1a", 0.7352, 0.2613, 0.2641], ["Ga", "1a", 0.9576, 0.2548, 0.6477], ["Ga", "1a", 0.9806, 0.742, 0.3791], ["O", "1a", 0.22, 0.7603, 0.023], ["O", "1a", 0.2286, 0.248, 0.0151], ["O", "1a", 0.2348, 0.254, 0.5135], ["O", "1a", 0.2463, 0.7554, 0.4998], ["O", "1a", 0.4787, 0.0293, 0.2746], ["O", "1a", 0.4796, 0.4885, 0.2732], ["O", "1a", 0.4963, 0.9926, 0.7555], ["O", "1a", 0.4981, 0.5083, 0.7571], ["O", "1a", 0.7013, 0.2523, 0.5065], ["O", "1a", 0.7093, 0.753, 0.5185], ["O", "1a", 0.7468, 0.7575, 0.0095], ["O", "1a", 0.7498, 0.2424, 0.0222], ["O", "1a", 0.9631, 0.5088, 0.7776], ["O", "1a", 0.9632, 0.9948, 0.7703], ["O", "1a", 0.9795, 0.0164, 0.2553], ["N", "1a", 0.9797, 0.4801, 0.2496]], "relaxed_in": "r²SCAN", "starting_structure": "a calculated one from the Materials Project"}, "values": {"filled_shells": {"Ga 4s": {"electrons_per_atom": 0.5, "centre_eV": -6.1, "lower_mark_eV": -8.6, "upper_mark_eV": -3.6}, "Ga 4p": {"electrons_per_atom": 0.8, "centre_eV": -3.98, "lower_mark_eV": -6.3, "upper_mark_eV": -1.9}, "O 2p": {"electrons_per_atom": 4.9, "centre_eV": -3.02, "lower_mark_eV": -6.1, "upper_mark_eV": -0.9}, "N 2p": {"electrons_per_atom": 4.3, "centre_eV": -1.66, "lower_mark_eV": -5.6, "upper_mark_eV": -0.1}}, "shares_within_0.3_eV_of_the_valence_band_top_percent": {"O 2p": 62, "N 2p": 32, "Ga 4p": 3, "Ga 4s": 1, "the rest": 3}, "shares_within_0.3_eV_of_the_conduction_band_bottom_percent": {"Ga 4s": 58, "O 2p": 5, "Ga 4p": 5, "the rest": 32}, "shares_of_the_highest_filled_state_percent": {"O 2p": 49, "N 2p": 44, "Ga 4p": 3, "Ga 4s": 1, "the rest": 3}, "shares_of_the_lowest_empty_state_percent": {"Ga 4s": 63, "Ga 4p": 2, "O 2p": 2, "the rest": 33}}, "ground_state": {"method": "r²SCAN", "program": "our DFT code", "energy_above_hull_meV_per_atom": 43, "magnetic_order": "none"}, "run_times": {"this_property": ["Our DFT code, r²SCAN single point with density of states (27 atoms, 75 k-points, 700-point k-mesh for the density of states): 2.6 min on 16 vCPUs (AMD EPYC)."]}}